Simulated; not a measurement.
{"formula": "Ce2Fe2O5S2", "space_group": "I4/mmm", "property": "altermagnetism and spin splitting", "method": {"name": "r²SCAN", "program": "dft", "known_error": "Its classing of a given order agreed with a second analysis for all 137 antiferromagnets in our tests, so it is as sure as the calculated order and structure."}, "notes": ["The remaining notes are on the crystal's structure and ground state.", "r²SCAN can choose the wrong magnetic order, or give one to a crystal that really has none."], "caution": "The crystal's structure or ground state is in some doubt; see the notes after the results.", "structure": {"cell": {"a": 3.822, "c": 23.29}, "sites": [["Ce", "4e", 0, 0, 0.3388], ["Fe", "4e", 0, 0, 0.0755], ["O", "2a", 0, 0, 0], ["O", "8g", 0, 0.5, 0.1042], ["S", "4e", 0, 0, 0.2102]], "relaxed_in": "r²SCAN", "starting_structure": "a calculated one from the Alexandria database"}, "values": {"is_altermagnet": false, "largest_spin_moment_within_a_sphere_μB": 3.48}, "ground_state": {"method": "r²SCAN", "program": "dft", "energy_above_hull_meV_per_atom": 130, "magnetic_order": "antiferromagnetic"}, "notes_on_the_results": {"notes": ["In the calculated order, spins are opposed in all of the Fe–Fe pairs at 3.52 Å and in all at 3.82 Å. The real crystal's pattern can be another.", "It isn't an altermagnet, since a translation takes one spin's atoms to the other's, which makes the two spins' bands the same at every k-point. None of the orders that were searched is one.", "The remaining notes are on the crystal's structure and ground state.", "Without a U, the gap in r²SCAN of a compound with moments on an open d shell can be several times too narrow."]}}